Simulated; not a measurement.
{"material": "amorphous Hf₅₆Ta₂₃Y₂₁ oxide", "family": "amorphous high-κ oxides", "design": {"base": "Hf", "second": "Ta", "second_percent": 23, "third": "Y", "third_percent": 21, "fourth": null, "fourth_percent": 0, "nitrogen": 0}, "nominal_atomic_percent": {"Hf": 18.6, "O": 66.78, "Ta": 7.64, "Y": 6.98}, "method": "The learned potential PET-MAD-S 1.6 cooled 6 melts of about 98 atoms (starting temperature 3800 to 4500 K) at 83 to 98 K/ps, with its pressure corrected to DFT's, to 45% of their starting temperature, and then to 300 K in a few ps. r²SCAN+rVV10 then relaxed each glass's atoms and volume at 0 K. Springs kept the hot anions from pairing. So fast a quench leaves more disorder than a real glass has, and the composition may really crystallise or unmix. VASP then calculated the cells in r²SCAN+rVV10 at one k-point, without spin. A cell counts as relaxed if no force is over 0.15 eV/Å. A learned potential proposes how the ions follow a strain or a field, and directions in which it slides are pinned. That can leave one cell's modulus a fifth too high. The moduli are Voigt's averages, an upper bound. Neighbours are counted within 1.32 times the cation's usual distance to its three nearest anions, and their means are over the cations. The mean bond length averages each kind of bond's median. The formation energy is from the elements' crystals and molecules, whose runs had their own cutoff and k-meshes, with no correction. The electrons' responses are plain r²SCAN's. The spectrum is of independent electrons on a finer mesh, with the empty bands raised by HSE06's shift. Tauc's line is fitted where α is 30,000 to 200,000 per cm, and no gap is given where it ends well below the cells' lowest transitions. The index is at 633 nm, from ε∞ in a finite field, with that spectrum's dispersion.", "check_against_measurements": {"summary": "Against measurements on dense films and bulk glasses of oxides and oxynitrides, this method's mean error, and its root-mean-square error in a change, were: density 1% low and 5% (45 cases); Young's modulus 18% low and 21% (29 cases); index 1% high and 3% (34 cases); dielectric constant κ 3% low and 37% (76 cases); Tauc gap 13% low and 23% (31 cases, and 1 with no value). Over amorphous materials of all sorts, they were 1% high and 2% for 50 bond lengths, and 1% high and 13% for 53 coordination numbers. No formation energy or thermal conductivity was compared.", "properties": {"density": {"bar": "met", "least_change_taken_as_resolved": "12%"}, "Young's modulus": {"bar": "missed, with an error in a change of 21% (23% among films), against a bar of 11% and 64% for predicting no change", "least_change_taken_as_resolved": "26%"}, "refractive index": {"bar": "missed, with an error in a change of 4.1% among films, against a bar of 3.5% and 19% for predicting no change", "least_change_taken_as_resolved": "7%"}, "dielectric constant κ": {"bar": "missed, with an error in a change of 37% (45% among films), against a bar of 15% and 90% for predicting no change", "least_change_taken_as_resolved": "57%"}, "Tauc gap": {"bar": "missed, with an error in a change of 23%, against a bar of 9% and 39% for predicting no change", "least_change_taken_as_resolved": "26%"}, "mean bond length": {"bar": "missed, with an error in a change of 2.7% among films, against a bar of 2% and 22% for predicting no change", "least_change_taken_as_resolved": "4%"}, "mean coordination number": {"bar": "missed, with an error in a change of 13% (15% among films), against a bar of 10% and 69% for predicting no change", "least_change_taken_as_resolved": "17%"}}}, "density_g_per_cm3": {"mean": 8.228, "standard_error": 0.065, "cells": 6}, "youngs_modulus_gpa": {"mean": 127.523, "standard_error": 2.05, "cells": 6}, "refractive_index": {"mean": 2.07, "standard_error": 0.011, "cells": 4}, "static_dielectric_constant": {"mean": 17.819, "standard_error": 0.343, "cells": 4}, "tauc_gap_ev": {"mean": 5.064, "standard_error": 0.027, "cells": 4}, "mean_coordination": {"mean": 6.357, "standard_error": 0.041, "cells": 6}, "mean_bond_length_angstrom": {"mean": 2.125, "standard_error": 0.003, "cells": 6}, "formation_energy_ev_per_atom": {"mean": -3.592, "standard_error": 0.006, "cells": 6}, "reuss_lower_bound_on_youngs_modulus_gpa": 113.02, "neighbours": {"Hf": {"O": {"number": 6.336, "median_distance_angstrom": 2.101}}, "O": {"Hf": {"number": 1.769, "median_distance_angstrom": 2.101}, "Ta": {"number": 0.675, "median_distance_angstrom": 1.976}, "Y": {"number": 0.718, "median_distance_angstrom": 2.326}}, "Ta": {"O": {"number": 5.911, "median_distance_angstrom": 1.976}}, "Y": {"O": {"number": 6.902, "median_distance_angstrom": 2.326}}}, "spectrum": {"note": "Near and below the gap it includes the defect states that so fast a quench leaves.", "photon_energy_ev": [4.1, 4.6, 5.1, 5.6, 6.1, 6.6, 7.1, 7.6, 8.1], "epsilon_2": [0.0, 0.001, 0.057, 0.411, 1.394, 2.673, 3.773, 4.598, 5.006]}, "notes_on_the_results": {"remarks": ["HSE06's highest filled and lowest empty levels at Γ, which may be a defect's, lie 4.94, 4.94, 5.04, 4.61 eV apart in the cells. It puts the six levels on each side of the gap 1.09 eV further apart, on average, than r²SCAN does.", "Tauc's line is fitted to the cells' mean r²SCAN spectrum of independent electrons, raised by that much, where α is 30,000 to 200,000 cm⁻¹. α first reaches 10,000 cm⁻¹ at 5.25 eV and 100,000 cm⁻¹ at 5.90 eV.", "The cells' own indices are 2.044, 2.077, 2.062, 2.096, and those cells' mean density is 8.196 g/cm³."]}, "run_times": ["melt and quench on the learned potential PET-MAD-S 1.6 (with VASP's single points, to correct its pressure), 6 runs (96 to 102 atoms): 3,623 to 5,974 s each on 4 vCPUs (Intel Xeon).", "r²SCAN+rVV10 relaxation in VASP, 6 runs (96 to 102 atoms): 300 to 687 s each on 16 vCPUs (AMD EPYC, Intel Xeon).", "r²SCAN response to a field in VASP, 4 runs (97 to 102 atoms): 951 to 2,347 s each on 16 vCPUs (AMD EPYC, Intel Xeon).", "r²SCAN+rVV10 force constants in VASP, 4 runs (97 to 102 atoms): 573 to 809 s each on 16 vCPUs (AMD EPYC).", "r²SCAN+rVV10 elastic constants in VASP, 6 runs (96 to 102 atoms): 929 to 1,667 s each on 16 vCPUs (AMD EPYC, Intel Xeon).", "HSE06 levels in VASP, 4 runs (97 to 102 atoms): 278 to 382 s each on 16 vCPUs (AMD EPYC).", "r²SCAN optical spectrum in VASP, 4 runs (97 to 102 atoms): 743 to 1,313 s each on 16 vCPUs (AMD EPYC, Intel Xeon)."]}